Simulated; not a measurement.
{"formula": "BaYb2CuO5", "space_group": "Pnma", "property": "the electronic and static permittivities, Born charges and optical vibrations at Γ", "method": {"name": "the dielectric response, starting from the crystal as relaxed in HSEsol", "program": "Our DFT code for the ground state", "in_general": "Perturbation theory gives the electronic permittivity and, except in most magnets, the Born charges. Where it can't take the ground state's functional, another stands in. Harmonic vibrations give the ions' part. Against measurements, r²SCAN's electronic permittivity was typically 5% off (HSE06's 2%), at worst 31% high or 66% low, and the top frequency 3%. Across 120 crystals, r²SCAN's static permittivity was typically 4% off below 20, and 21% above. Our DFT code gives the electrons' response and force constants. A repeat uses VASP. Our own scripts take slopes where runs give only forces or Berry phases, impose symmetry and sum rules, find the modes, and apply Gonze and Lee's formulas."}, "structure": {"cell": {"a": 11.924, "b": 5.549, "c": 6.999}, "sites": [["Ba", "4c", 0.0961, 0.25, 0.07], ["Yb", "4c", 0.2121, 0.25, 0.6167], ["Yb", "4c", 0.4261, 0.25, 0.897], ["Cu", "4c", 0.3401, 0.25, 0.286], ["O", "4c", 0.3994, 0.25, 0.583], ["O", "8d", 0.0678, 0.5056, 0.6632], ["O", "8d", 0.2279, 0.0031, 0.3581]], "relaxed_in": "HSEsol", "starting_structure": "a measured one from the Crystallography Open Database"}, "values": {"electronic_permittivity": null, "static_permittivity": null, "refractive_index": null, "birefringence": null, "lowest_optical_vibration_at_Γ_in_cm⁻¹": null, "highest_vibration_at_Γ_without_the_longitudinal_shift_in_cm⁻¹": null, "highest_vibration_at_Γ_with_the_longitudinal_shift_in_cm⁻¹": null}, "notes_on_the_results": {"notes": ["Permittivity: no result. Its electrons found their state only from a start with a U, so the response's own runs could settle in another."]}}